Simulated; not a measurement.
{"formula": "MnFe(PO4)2", "space_group": "Pmn2_1", "property": "effective masses", "method": {"name": "r²SCAN+U without spin–orbit coupling or phonons, as the bare bands' conductivity masses, averaged over each edge's carriers at 300 K", "program": "The DFT code and BoltzTraP2 26.3.1", "known_error": "We have no test on magnets, whose masses depend strongly on the functional and the U."}, "notes": ["A carrier's mass is the harmonic mean over directions.", "The distance to the next band is the least at one k-point, among the states within 0.1 eV of the edge.", "The moments are held in their order, which a real crystal may have lost at 300 K. Another order, even of nearly the same energy, can halve or double a heavy mass.", "Values are capped at 50 mₑ. A heavier mass is only rough, and the interpolation's noise can make it far too light.", "These masses can depend strongly on the U, and with the same U two codes differed by a quarter in one of our tests. Real carriers in such a crystal may hop as small polarons, which are left out.", "Coordinates of k are in the reciprocal axes of the conventional cell.", "The remaining notes are on the crystal's structure and ground state.", "In our tests on oxides, the gap in r²SCAN with a U missed measured ones by 0.5 eV on average, and was about as often too wide as too narrow.", "r²SCAN+U can choose the wrong magnetic order, or give one to a crystal that really has none."], "caution": "Some of these results are doubtful; see the notes after them.", "values": {"electron_mass_mₑ": 1.8, "electron_masses_by_direction_mₑ": {"along a": 0.91, "along b": 2.8, "along c": 6.0}, "electron_density_of_states_mass_mₑ": 2.3, "effective_density_of_conduction_states_at_300_K_per_cm3": 8.5e+19, "conduction_bottom_at": "zone-boundary point k = (0, 0.5, 0.5)", "distance_to_the_next_conduction_band_of_its_spin_eV": 0.5, "hole_mass_mₑ": 1.7, "hole_masses_by_direction_mₑ": {"along a": 0.59, "along c": "over 50", "along b": "over 50"}, "hole_density_of_states_mass_mₑ": 6.7, "effective_density_of_valence_states_at_300_K_per_cm3": 4.4e+20, "valence_top_at": "near k = (0, 0.29, 0.35)", "distance_to_the_next_valence_band_of_its_spin_eV": 0.48}, "structure": {"cell": {"a": 5.898, "b": 9.765, "c": 4.81}, "sites": [["Mn", "2a", 0, 0.0354, 0], ["Fe", "2a", 0, 0.5249, 0.377], ["P", "2a", 0, 0.3446, 0.8255], ["P", "2a", 0, 0.8487, 0.5205], ["O", "2a", 0, 0.1914, 0.7655], ["O", "2a", 0, 0.3688, 0.136], ["O", "2a", 0, 0.6951, 0.5708], ["O", "2a", 0, 0.8735, 0.2061], ["O", "4b", 0.2021, 0.4189, 0.6777], ["O", "4b", 0.2035, 0.9185, 0.6665]], "relaxed_in": "r²SCAN+U (U = 1.7 eV on Mn and 2.5 eV on Fe)", "starting_structure": "a calculated one from the Alexandria database"}, "ground_state": {"method": "r²SCAN+U", "program": "dft", "energy_above_hull_meV_per_atom": 11, "magnetic_order": "antiferromagnetic"}, "notes_on_the_results": {"notes": ["The valence band comes within 0.02 eV of its top at the zone-boundary point k = (0, 0.5, 0.5) too.", "Holes, whose edge lies at a point near k = (0, 0.29, 0.35): 0.59 mₑ along a, 57 along c and 140 along b, with a harmonic mean of 1.73. Their band comes within 0.02 eV of that edge at the zone-boundary point k = (0, 0.5, 0.5), where the gap counts as direct. Their density-of-states mass, with all bands and valleys, is 6.73 mₑ. At the edge's own wavevector, the next band of its spin lies 0.59 eV lower. Among the states within 0.1 eV of the edge, that vertical distance falls to about 0.48 eV.", "The gap of these bands, 1.60 eV, is well under HSE06's, 3.05, but HSE06 can overstate the gaps of such compounds, so either may be the nearer."]}, "run_times": {"this_property": ["r²SCAN+U single point with band energies, 6 runs (24 atoms, 144 k-points, spin-polarised): from 26 s (bands at 1 k-point) to 2.0 min (bands at 320 k-points) on 16 vCPUs (AMD EPYC), summing to 7.8 min.", "BoltzTraP2, band interpolation and Boltzmann transport (24 atoms, 4 bands, 469 irreducible k-points): 7 s on 4 vCPUs (AMD EPYC).", "Together these used 2.1 vCPU-hours."]}}